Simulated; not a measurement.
{"material": "amorphous Si₇₆B₂₄ oxide", "family": "silicate glasses and oxynitrides", "design": {"base": "Si", "second": "B", "second_percent": 24, "third": null, "third_percent": 0, "fourth": null, "fourth_percent": 0, "nitrogen": 0}, "nominal_atomic_percent": {"B": 8.33, "O": 65.28, "Si": 26.39}, "method": "One cell of this glass, which learned potentials quenched from the melt and DFT then relaxed. One cell's values scatter about the glass's. Springs kept the hot anions from pairing. So fast a quench leaves more disorder than a real glass has, and the composition may really crystallise or unmix. VASP then calculated the cells in r²SCAN+rVV10 at one k-point, without spin. A cell counts as relaxed if no force is over 0.15 eV/Å. A learned potential proposes how the ions follow a strain or a field, and directions in which it slides are pinned. That can leave one cell's modulus a fifth too high. The moduli are Voigt's averages, an upper bound. Neighbours are counted within 1.32 times the cation's usual distance to its three nearest anions, and their means are over the cations. The mean bond length averages each kind of bond's median. The formation energy is from the elements' crystals and molecules, whose runs had their own cutoff and k-meshes, with no correction. The electrons' responses are plain r²SCAN's. The spectrum is of independent electrons on a finer mesh, with the empty bands raised by HSE06's shift. Tauc's line is fitted where α is 30,000 to 200,000 per cm, and no gap is given where it ends well below the cells' lowest transitions. The index is at 633 nm, from ε∞ in a finite field, with that spectrum's dispersion.", "check_against_measurements": {"summary": "Against measurements on dense films and bulk glasses of oxides and oxynitrides, this method's mean error, and its root-mean-square error in a change, were: density 1% low and 5% (45 cases); Young's modulus 18% low and 21% (29 cases); index 1% high and 3% (34 cases); dielectric constant κ 3% low and 37% (76 cases); Tauc gap 13% low and 23% (31 cases, and 1 with no value). Over amorphous materials of all sorts, they were 1% high and 2% for 50 bond lengths, and 1% high and 13% for 53 coordination numbers. No formation energy or thermal conductivity was compared.", "properties": {"density": {"bar": "met", "least_change_taken_as_resolved": "12%"}, "Young's modulus": {"bar": "missed, with an error in a change of 21% (23% among films), against a bar of 11% and 64% for predicting no change", "least_change_taken_as_resolved": "26%"}, "refractive index": {"bar": "missed, with an error in a change of 4.1% among films, against a bar of 3.5% and 19% for predicting no change", "least_change_taken_as_resolved": "7%"}, "dielectric constant κ": {"bar": "missed, with an error in a change of 37% (45% among films), against a bar of 15% and 90% for predicting no change", "least_change_taken_as_resolved": "57%"}, "Tauc gap": {"bar": "missed, with an error in a change of 23%, against a bar of 9% and 39% for predicting no change", "least_change_taken_as_resolved": "26%"}, "mean bond length": {"bar": "missed, with an error in a change of 2.7% among films, against a bar of 2% and 22% for predicting no change", "least_change_taken_as_resolved": "4%"}, "mean coordination number": {"bar": "missed, with an error in a change of 13% (15% among films), against a bar of 10% and 69% for predicting no change", "least_change_taken_as_resolved": "17%"}}}, "atoms_in_the_cell": {"B": 8, "O": 64, "Si": 26}, "density_g_per_cm3": 2.196, "youngs_modulus_gpa": 62.857, "mean_coordination": 3.765, "mean_bond_length_angstrom": 1.571, "formation_energy_ev_per_atom": -2.884, "static_dielectric_constant": 3.768, "refractive_index": 1.472, "tauc_gap_ev": 8.578, "bulk_modulus_gpa": 42.381, "shear_modulus_gpa": 25.086, "electronic_dielectric_constant": 2.146, "hse06_gap_between_levels_at_gamma_ev": 7.459, "failures": [], "structure_from_the_learned_potential": {"cubic_cell_side_angstrom": 11.135, "positions_angstrom": {"B": [[11.047, 4.383, 1.825], [4.106, 10.865, 10.617], [9.232, 3.399, 2.958], [3.035, 11.118, 3.803], [5.072, 6.522, 9.413], [0.981, 10.142, 2.806], [7.082, 1.671, 6.068], [2.135, 9.841, 5.673]], "O": [[3.629, 2.117, 7.579], [6.053, 3.666, 0.746], [7.168, 5.369, 4.738], [9.239, 3.809, 4.246], [2.382, 6.515, 1.951], [10.725, 4.349, 9.584], [0.831, 2.064, 9.362], [10.06, 0.615, 10.376], [6.083, 7.572, 5.854], [3.024, 4.272, 3.066], [1.754, 3.976, 7.848], [10.545, 3.021, 7.297], [1.074, 9.094, 5.18], [8.095, 2.361, 10.808], [3.747, 8.729, 1.793], [3.262, 3.821, 5.636], [6.632, 9.578, 7.605], [1.151, 4.291, 1.286], [10.44, 3.263, 2.3], [8.134, 7.434, 7.483], [2.125, 8.233, 8.519], [5.585, 0.77, 8.469], [8.59, 0.558, 3.59], [10.875, 10.634, 3.066], [3.51, 0.71, 9.917], [9.984, 6.711, 10.685], [10.418, 1.251, 5.141], [3.636, 4.606, 0.494], [4.16, 9.508, 10.288], [3.898, 1.014, 3.703], [8.297, 4.938, 0.377], [5.238, 3.203, 3.918], [6.079, 1.145, 5.304], [9.688, 9.868, 5.258], [10.999, 9.061, 7.473], [3.852, 6.847, 9.923], [1.126, 8.858, 2.376], [7.683, 0.859, 6.998], [1.916, 8.235, 0.013], [10.131, 7.346, 5.722], [4.631, 5.742, 4.55], [6.262, 0.957, 2.699], [5.669, 7.257, 8.442], [8.122, 0.117, 0.975], [3.14, 10.251, 4.86], [7.46, 2.98, 5.972], [1.48, 1.919, 6.198], [8.949, 5.095, 6.529], [8.072, 3.158, 2.28], [2.038, 11.012, 2.888], [8.38, 7.346, 1.582], [10.73, 0.543, 7.677], [1.018, 10.479, 9.408], [6.28, 7.27, 3.205], [1.337, 6.14, 9.837], [7.764, 11.094, 9.499], [7.37, 9.576, 2.785], [2.175, 10.236, 6.973], [4.706, 3.018, 9.743], [5.648, 5.405, 9.95], [6.135, 8.472, 0.807], [4.756, 10.977, 0.716], [10.485, 6.465, 8.127], [10.359, 5.587, 1.883]], "Si": [[9.226, 6.167, 0.873], [9.922, 11.126, 4.265], [2.544, 2.993, 6.799], [8.177, 4.288, 5.37], [8.485, 0.782, 10.69], [5.383, 1.588, 3.901], [10.896, 5.963, 9.585], [9.395, 6.573, 6.959], [2.276, 8.069, 1.57], [6.922, 11.088, 8.118], [6.046, 6.517, 4.616], [0.065, 0.64, 9.248], [2.354, 7.389, 9.85], [4.052, 4.251, 4.297], [7.073, 8.139, 2.109], [1.275, 9.525, 8.129], [7.652, 3.504, 0.746], [0.391, 3.411, 8.556], [10.747, 8.828, 5.895], [4.769, 9.31, 0.693], [11.044, 1.669, 6.543], [4.354, 1.683, 8.929], [2.58, 4.934, 1.672], [7.554, 0.023, 2.476], [6.617, 7.973, 7.346], [4.966, 4.19, 10.81]]}}, "structure_relaxed_by_dft": {"cubic_cell_side_angstrom": 11.165, "positions_angstrom": {"B": [[11.076, 4.387, 1.846], [4.139, 10.879, 10.639], [9.25, 3.395, 2.978], [3.057, 11.155, 3.822], [5.082, 6.536, 9.428], [1.0, 10.167, 2.824], [7.111, 1.685, 6.091], [2.139, 9.889, 5.703]], "O": [[3.61, 2.134, 7.624], [6.062, 3.696, 0.757], [7.197, 5.386, 4.769], [9.247, 3.801, 4.27], [2.398, 6.528, 1.945], [10.757, 4.365, 9.601], [0.829, 2.077, 9.369], [10.064, 0.644, 10.375], [6.103, 7.587, 5.88], [3.048, 4.293, 3.07], [1.743, 3.998, 7.846], [10.564, 3.027, 7.312], [1.075, 9.143, 5.203], [8.09, 2.371, 10.845], [3.757, 8.754, 1.791], [3.281, 3.815, 5.643], [6.646, 9.605, 7.634], [1.153, 4.304, 1.305], [10.466, 3.27, 2.328], [8.162, 7.466, 7.494], [2.108, 8.267, 8.549], [5.589, 0.78, 8.461], [8.626, 0.547, 3.58], [10.922, 10.658, 3.087], [3.534, 0.69, 9.941], [10.013, 6.716, 10.725], [10.441, 1.243, 5.154], [3.636, 4.618, 0.486], [4.187, 9.514, 10.312], [3.933, 1.011, 3.714], [8.32, 4.947, 0.392], [5.259, 3.214, 3.925], [6.12, 1.165, 5.304], [9.714, 9.893, 5.265], [11.022, 9.101, 7.494], [3.853, 6.868, 9.92], [1.147, 8.88, 2.387], [7.704, 0.857, 7.018], [1.934, 8.254, 0.012], [10.169, 7.372, 5.744], [4.658, 5.749, 4.571], [6.292, 0.964, 2.699], [5.705, 7.275, 8.474], [8.149, 0.119, 0.967], [3.15, 10.305, 4.898], [7.488, 2.998, 6.02], [1.473, 1.937, 6.204], [8.988, 5.119, 6.548], [8.093, 3.156, 2.287], [2.059, 11.035, 2.909], [8.405, 7.36, 1.592], [10.762, 0.55, 7.688], [1.006, 10.521, 9.436], [6.315, 7.291, 3.23], [1.334, 6.164, 9.862], [7.751, 11.14, 9.532], [7.379, 9.606, 2.769], [2.168, 10.28, 7.007], [4.721, 3.003, 9.79], [5.64, 5.408, 9.97], [6.148, 8.462, 0.813], [4.806, 10.987, 0.708], [10.508, 6.495, 8.159], [10.378, 5.59, 1.896]], "Si": [[9.252, 6.177, 0.884], [9.952, 11.151, 4.27], [2.543, 3.003, 6.808], [8.204, 4.3, 5.403], [8.493, 0.795, 10.712], [5.413, 1.597, 3.902], [10.922, 5.98, 9.612], [9.426, 6.6, 6.981], [2.286, 8.084, 1.572], [6.931, 11.122, 8.136], [6.072, 6.532, 4.639], [0.055, 0.655, 9.264], [2.356, 7.411, 9.871], [4.073, 4.261, 4.305], [7.095, 8.153, 2.118], [1.267, 9.564, 8.158], [7.662, 3.516, 0.757], [0.385, 3.427, 8.566], [10.776, 8.861, 5.913], [4.791, 9.318, 0.692], [11.068, 1.677, 6.551], [4.36, 1.681, 8.954], [2.587, 4.942, 1.674], [7.581, 0.025, 2.469], [6.639, 7.998, 7.371], [4.971, 4.193, 10.841]]}}, "run_times": ["melt and quench on the learned potential PET-MAD-S 1.6, 6 runs (98 atoms): 2,999 to 7,248 s each on 4 vCPUs (AMD EPYC, Intel Xeon).", "r²SCAN+rVV10 relaxation in VASP, 6 runs (98 atoms): 194 to 592 s each on 16 vCPUs (AMD EPYC, Intel Xeon).", "r²SCAN response to a field in VASP, 4 runs (98 atoms): 731 to 890 s each on 16 vCPUs (Intel Xeon).", "r²SCAN response to a field in VASP (again, by damped steps, as the Born charges had missed their sum rule), 2 runs (98 atoms): 1,344 to 1,503 s each on 16 vCPUs (AMD EPYC, Intel Xeon).", "r²SCAN+rVV10 force constants in VASP, 4 runs (98 atoms): 401 to 591 s each on 16 vCPUs (AMD EPYC, Intel Xeon).", "r²SCAN+rVV10 elastic constants in VASP, 6 runs (98 atoms): 582 to 1,104 s each on 16 vCPUs (AMD EPYC, Intel Xeon).", "HSE06 levels in VASP, 4 runs (98 atoms): 85 to 225 s each on 16 vCPUs (AMD EPYC).", "r²SCAN optical spectrum in VASP, 4 runs (98 atoms): 361 to 467 s each on 16 vCPUs (AMD EPYC, Intel Xeon)."]}